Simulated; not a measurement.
{"formula": "Ba3MgTa2O9", "space_group": "P-3m1", "property": "point defect", "of": {"defect": "N on O's site", "site": ["O", "3e", 0.5, 0, 0]}, "method": {"name": "DD-RSH-CAM supercell at one k-point, with the atoms held where r²SCAN left them after a search in PBEsol, and corrected for its size, with a higher spin's energy counted from its closed shell's by a second code", "program": "VASP 6.6.1, with our DFT code for the band gap and the permittivities, our DFT code for the energy of a higher spin against its closed shell, and pydefect 0.10.1 for the correction", "known_error": "Four deep acceptors' levels were 0.4 to 1.2 eV deeper than measured. None of those checks against measurement had a state whose energy was counted from its closed shell's by a second code, as one is here."}, "notes": ["The remaining notes are on the crystal's structure and ground state.", "In a wide-gap oxide of Ti, V, Nb, Ta, Mo or W, the gap in r²SCAN is typically 0 to 15% below the measured edge of absorption, by our tests."], "caution": "Some of these results are doubtful; see the notes after them.", "structure": {"cell": {"a": 5.781, "c": 7.103}, "sites": [["Ba", "1a", 0, 0, 0], ["Ba", "2d", "1/3", "2/3", 0.3363], ["Mg", "1b", 0, 0, 0.5], ["Ta", "2d", "1/3", "2/3", 0.823], ["O", "3e", 0.5, 0, 0], ["O", "6i", 0.1719, 0.8281, 0.6752]], "relaxed_in": "r²SCAN", "starting_structure": "a measured one from the Crystallography Open Database"}, "values": {"host_band_gap_eV": 6.1, "stable_charges": [3, 2, 1, 0, -1], "further_charges_may_be_stable": true, "transition_levels": [{"charges": "+3/+2", "above_valence_band_eV": null, "below_conduction_band_eV": null}, {"charges": "+2/+1", "above_valence_band_eV": 2.28, "below_conduction_band_eV": 3.82}, {"charges": "+1/0", "above_valence_band_eV": null, "below_conduction_band_eV": null}, {"charges": "0/-1", "above_valence_band_eV": 2.79, "below_conduction_band_eV": 3.31}]}, "ground_state": {"method": "r²SCAN", "program": "our DFT code", "energy_above_hull_meV_per_atom": 0, "magnetic_order": "none"}, "notes_on_the_results": {"notes": ["Charges from +3 to −1 were calculated, in a supercell of 90 atoms whose images lie 10.0 Å apart. There, at one mean-value k-point, away from Γ, VASP relaxed 19 defect structures with PBEsol, and then, with r²SCAN, the best at each charge that the defect held. A relaxation stops, often at its first step in the second functional, once it is predicted to gain under 4 meV more in the first or 8 meV in the second, and that gain is counted. One that runs out of steps may have up to 50 meV left. The size correction (after Kumagai and Oba) uses a static permittivity of 23 to 30 by axis. Of two sites it is on the one that is lowest at a charge of −1, by 0.27 eV in PBEsol. Its other charges were started only there, and on another site its levels may differ.", "VASP then ran DD-RSH-CAM on five of the defect's structures and on the perfect cell, with the atoms held. Those are the states that were stable in r²SCAN or might become so, and the hybrid hasn't tested any other charge. The valence-band top is the perfect cell's highest level, moved by r²SCAN's step from its k-point to the true top, and the gap of 6.1 eV is DD-RSH-CAM's by our DFT code. These values leave out spin–orbit coupling, which narrows the ground state's gap by 0.09 eV. DD-RSH-CAM's share of exact exchange falls from 100% at short range to 24% at long range, which is the inverse of the crystal's electronic permittivity, and is half way between at 0.3 Å. Where a band edge is made of d levels whose shell isn't full, DD-RSH-CAM's gap can be far too wide: by 1 to 3 eV in the monoxides from MnO to NiO (Liu et al., 2020, J. Phys.: Condens. Matter 32, 015502). In our tests it is 0.7 eV too wide in TiO₂, whose shell is empty, and in LiCoO₂, whose cobalt has no moment, it is 6.5 eV where HSE06 gives 4.2.", "As the Fermi level rises through the gap, the defect's charge goes from +3 to +2, then +1, then 0, then −1. (+2/+1) lies 2.28 eV above the valence-band top and 3.82 eV below the conduction-band bottom. (0/−1) lies 2.79 eV above the valence-band top and 3.31 eV below the conduction-band bottom.", "At a charge of −1, it has 2 Ta at 2.02 Å and 4 Ba at 2.89 Å, where O had 2 Ta at 2.09 Å and 4 Ba at 2.90 Å. At a charge of 0, with one unpaired electron and 65% of the atoms' spin on one N, it has 2 Ta at 2.13 Å and 4 Ba at 2.93 Å, where O had 2 Ta at 2.09 Å and 4 Ba at 2.90 Å. At a charge of +1, with two unpaired electrons and 67% of the atoms' spin on one N, it has 2 Ta at 2.21 Å and 4 Ba at 2.94 to 2.97 Å, where O had 2 Ta at 2.09 Å and 4 Ba at 2.90 Å. At a charge of +2, with one unpaired electron and 61% of the atoms' spin on one N, it has 1 O at 1.38 Å, 2 Ta at 2.19 to 2.27 Å and 4 Ba at 2.99 to 3.05 Å, where O had 2 Ta at 2.09 Å and 4 Ba at 2.90 Å, and one O atom has moved 1.4 Å towards the defect's site. At a charge of +3, with two unpaired electrons and 81% of the atoms' spin on one N and one O, it has 1 O at 1.29 Å and 2 Ba at 2.96 to 3.00 Å, where O had 2 Ta at 2.09 Å and 4 Ba at 2.90 Å (of which 2 Ba are now 3.10 to 3.18 Å away and 2 Ta are now 2.33 Å away), and one O atom has moved 1.4 Å towards the defect's site.", "Where a closed shell's last filled and first empty orbitals lay close in energy and were at least partly localised, our DFT code relaxed it in r²SCAN both without spin and as a triplet. For the charge of +3, where they lay 0.22 eV apart, the triplet was then relaxed in VASP too, and there it lies 0.28 eV lower than the closed shell, and so takes its place. Our DFT code then ran DD-RSH-CAM on both spins, each held at its own structure in r²SCAN. The higher spin's energy is VASP's for the closed shell plus our DFT code's difference, and its atoms' spins are our DFT code's, by Hirshfeld's partition. In DD-RSH-CAM the triplet at +3 is 0.75 eV lower than the closed shell, and takes its place. No state with opposed spins and no net moment was sought.", "At a charge of +3, DD-RSH-CAM leaves a force of 2.3 eV/Å, net of any in the perfect cell, on an atom, so that state might gain up to some tenths of an eV by relaxing.", "No charge more positive than +3 was calculated, though it may reach one, so a level may be missing. Each charge's spin was chosen at a k-point that splits degenerate levels, and in PBEsol unless another came close there or a triplet was run as above, so a higher one may be the true one. Only the nearest neighbours are listed, so longer bonds may be left out.", "The charge +1 came out stable by no more than this method's error, so it may not be stable at all. In the study in r²SCAN, the last hole at a charge of +3 is bound hardly more deeply, if at all, than one that traps itself in the perfect crystal, which gains 0.50 eV with its self-interaction avoided. So it may belong or pass to the host, and that charge may not be stable.", "With two or more holes, this defect may have a lower structure than the search found, since the atoms around it can then bond or move in more ways than were tried. So the values that this is likeliest to change aren't given, and the others are for the structures that were found."]}, "run_times": {"this_property": ["Our DFT code, r²SCAN DFPT permittivity and Born charges with their ground state (15 atoms, 4×4×4 k-mesh, further k-points of its own for the field's response): 39 s on 4 vCPUs (AMD EPYC).", "Our DFT code, RPA@r²SCAN dielectric matrix at one q-point with its ground state (15 atoms, 9 k-points, 857 empty bands, 150 eV screening cutoff): 18 s on 16 vCPUs (AMD EPYC).", "Our DFT code, DD-RSH-CAM single point (15 atoms, 36 k-points): 32 s on 16 vCPUs (AMD EPYC).", "Our DFT code, DD-RSH-CAM's screened stand-in single point with band energies (15 atoms, 36 k-points, bands at 1 k-point): 37 s on 16 vCPUs (AMD EPYC).", "Our DFT code, r²SCAN single point (15 atoms, 4×4×4 k-mesh): 9 s on 4 vCPUs (AMD EPYC).", "Our DFT code, HSE06 single point with band energies (15 atoms, 36 k-points, bands at 1 k-point): 26 s on 16 vCPUs (AMD EPYC).", "Our DFT code, r²SCAN single point with band energies (15 atoms, 100 k-points, bands at 4 k-points): 12 s on 4 vCPUs (AMD EPYC).", "Our DFT code, r²SCAN DFPT Γ-point phonons, permittivity and Born charges with their ground state (15 atoms, 4×4×4 k-mesh, further k-points of its own for the field's response): 30 s on 16 vCPUs (AMD EPYC).", "pydefect, finite-size charge corrections, 28 runs: 2 to 4 s each on 4 vCPUs (AMD EPYC), summing to 71 s.", "Our DFT code, r²SCAN relaxation of a supercell's atoms, to compare its spins, 2 runs (90 atoms, 1 k-point): 6.0 min (3 steps) and 7.3 min (spin-polarised, 5 steps) on 4 vCPUs (Intel Xeon).", "Our DFT code, DD-RSH-CAM single point of a supercell, to compare its spins, 2 runs (90 atoms, 1 k-point): 11 min and 14 min (spin-polarised) on 4 vCPUs (Intel Xeon).", "Its runs, timed or not, include those on the perfect crystal, and the semilocal search for the defect's structures."]}}